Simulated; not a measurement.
{"material": "amorphous SiO₂/largely crystalline HfO₂ with an oxide layer of Nd", "family": "dipole layers between amorphous silica and largely crystalline hafnia", "design": {"dopant": "Nd", "codopant": null, "share": 50}, "added_cations_1e14_per_cm2": {"Nd": 7.26}, "method": "Learned potentials made this structure. NEP89 quenched the two films, and PET-MAD relaxed them, and then, with every mass set to 25 u, melted the middle of the stack at 5000 K, held it at 3200 K for 4.5 ps, cooled it to 1400 K in 9 ps and then to 100 K, and relaxed it. r²SCAN in our DFT code at 500 eV (PAW, Γ point, dipole correction) then relaxed it for up to 12 steps, towards 0.12 eV/Å. Atoms tagged 0 stayed where the potentials put them, and those tagged 2 moved as one body. The undoped stacks' and crystalline oxides' values were calculated beforehand in our DFT code, with the same PAW files. A threshold shift is the vacuum step of a blank, which is the same stack with a layer of HfO₂, less this stack's. The learned potential is poor for open 4f shells, so it melted La in place of Nd, and only the DFT relaxation tells the two apart. There Nd is trivalent, with its 4f electrons held in the core, so their levels are left out of the gap.", "check_against_measurements": "This method missed its check: for six elements, differences between mean shifts were 0.32 V off, where 0.25 was allowed and predicting no change gives 0.44. That supports a large change's direction, and not its size. The other quantities are unchecked. No measured shift was compared for Nd.", "limits": "There is no silicon channel, gate metal or fixed charge, and the layer was put at the interface by hand. The potentials have no explicit long-range electrostatics. PET-MAD's energies favour large dipoles more than r²SCAN's do, so it probably exaggerates differences between layers. The slab's free faces can set its gap. The melt's height is fixed by an assumed volume for each oxide, which the added thickness mostly repeats.", "note": "This is one small glass. Its step scatters from glass to glass by 0.6 to 1.2 V, depending on the layer, so only the mean of many is a prediction. A state's shares are as our DFT code divides it among the atoms, and another division would give other shares.", "caution": "Some of these results are doubtful; see the notes after them.", "zero_of_the_shifts": "The blank only adds HfO₂ to HfO₂, which should shift nothing, yet its vacuum step lies 0.26 ± 0.05 V from that of the stack with no layer, for an unknown cause. So the zero of these shifts is unsure by about that much, and those from the blank were mostly more negative than the measured ones.", "threshold_shift_of_all_cells_V": {"mean": -0.508, "standard_error": 0.069, "cells": 127, "mean_from_the_stack_with_no_layer": -0.242}, "r2SCAN": {"vacuum_step_hafnia_less_silica_eV": -0.747, "slab_gap_eV": 4.246, "highest_filled_state_shares": {"O": 0.95, "Si": 0.0, "Hf": 0.05, "Nd": 0.0}, "lowest_empty_state_shares": {"O": 0.51, "Si": 0.05, "Hf": 0.02, "Nd": 0.42}, "threshold_shift_V": 0.2, "largest_force_left_eV_per_angstrom": 0.11, "dopants": {"Nd": {"effective_coordination_number": 5.12, "oxygen_bond_angstrom": 2.382, "share_of_its_oxygens_on_Si": 0.65, "share_of_its_oxygens_on_Hf": 0.39}}, "Si_O_Si_bridges": 40, "oxygens_on_one_Si": 16, "O_O_bonds": 0}, "structure_from_the_learned_potentials": {"cell_angstrom": [10.5, 10.5, 29.0], "elements": "O O Si Si O O O O O Si O O O Si Si Si O O Si O Si O O Si O Si O Si O O O O O O O Si Si O Si O Si Si Si O O O Si Si O Si O O O O Si O O Si O O O O O O Si O O O O O Si O Hf O O O O Hf Hf Hf O O O O O Hf O Hf O Hf O O O O Hf Hf O O Hf O O O Hf Hf Hf O O O O Hf O O Hf O O Hf Hf O O O O O O O O Hf O Hf O O O O Hf O O O Hf Hf O Hf O O Hf O O O O Nd O O O O Nd Nd O Nd Nd Nd O O O O Nd Nd", "tags": "01011100010100111110101100111011011000000010000101000001101110110101001122121222111121212111222212121112122211222112112212211112111212212221121211111111111111111111", "positions_angstrom": [[4.548, 9.423, 6.048], [9.809, 3.439, 9.145], [1.286, 8.733, 8.657], [0.257, 2.186, 9.56], [6.395, 1.523, 13.806], [3.834, 1.405, 10.624], [8.358, 1.677, 8.218], [8.595, 7.397, 7.512], [8.01, 4.345, 7.324], [4.134, 5.42, 9.885], [7.079, 8.586, 5.559], [10.127, 0.943, 10.413], [4.397, 6.359, 8.435], [4.321, 5.8, 6.939], [6.957, 4.778, 12.917], [0.114, 8.4, 13.091], [9.13, 8.976, 9.682], [8.189, 4.936, 11.886], [9.448, 5.845, 11.401], [0.946, 1.65, 8.2], [9.384, 7.533, 8.941], [2.76, 8.645, 7.97], [5.986, 1.485, 9.472], [5.128, 2.575, 13.713], [8.089, 6.135, 5.332], [7.242, 4.876, 5.979], [3.87, 6.646, 13.809], [4.516, 2.301, 9.476], [10.256, 8.265, 14.673], [6.336, 0.711, 5.076], [6.294, 6.259, 13.158], [2.647, 5.027, 10.474], [6.229, 2.314, 7.116], [7.625, 10.28, 16.469], [3.598, 5.446, 18.236], [0.662, 1.818, 6.59], [0.393, 9.435, 5.983], [3.767, 2.085, 8.05], [6.037, 2.273, 5.518], [2.039, 2.406, 6.014], [8.977, 3.139, 7.787], [6.831, 1.205, 8.116], [9.202, 10.116, 10.835], [0.237, 0.528, 5.684], [6.647, 10.227, 7.495], [4.456, 2.57, 5.377], [3.451, 2.866, 6.633], [4.888, 6.969, 12.594], [1.895, 8.942, 5.541], [1.635, 4.139, 11.436], [9.952, 2.892, 6.505], [6.951, 3.549, 5.007], [3.434, 4.455, 6.915], [9.718, 8.455, 5.389], [8.378, 7.651, 5.924], [4.788, 3.914, 9.649], [1.398, 2.702, 10.58], [3.227, 8.516, 6.396], [4.769, 6.308, 11.076], [0.218, 4.893, 11.294], [9.968, 9.658, 12.217], [3.613, 6.975, 6.068], [1.92, 3.652, 12.929], [5.742, 3.69, 12.589], [6.135, 9.835, 5.998], [8.893, 6.409, 9.984], [0.512, 7.299, 8.834], [4.947, 8.587, 12.426], [0.296, 9.447, 7.596], [5.799, 5.492, 6.373], [6.622, 8.952, 16.541], [1.537, 9.497, 10.037], [1.458, 0.164, 22.464], [5.293, 8.918, 21.984], [6.439, 7.245, 20.257], [0.089, 0.167, 23.936], [1.199, 7.228, 20.286], [9.295, 1.913, 23.564], [1.457, 7.164, 22.462], [9.295, 8.912, 23.566], [8.925, 5.48, 18.188], [1.01, 9.02, 18.299], [3.894, 0.189, 19.996], [9.162, 3.654, 20.027], [5.338, 7.167, 23.943], [7.728, 7.121, 18.647], [8.15, 0.163, 23.992], [4.964, 5.423, 19.859], [2.57, 1.914, 22.18], [10.238, 5.416, 19.898], [3.579, 8.895, 18.243], [7.275, 3.68, 16.692], [0.09, 7.166, 23.937], [8.149, 3.664, 23.991], [4.042, 8.912, 23.568], [6.706, 7.164, 22.469], [10.292, 1.395, 15.109], [0.042, 5.419, 21.979], [2.442, 0.209, 18.455], [7.818, 1.914, 22.18], [6.276, 9.037, 18.212], [8.864, 8.926, 18.359], [7.626, 3.616, 18.641], [1.457, 3.664, 22.463], [4.965, 8.935, 19.856], [8.149, 7.163, 23.993], [5.338, 0.166, 23.941], [7.818, 5.415, 22.179], [3.584, 1.991, 18.195], [4.937, 1.956, 19.858], [7.82, 8.913, 22.18], [5.338, 3.666, 23.943], [4.042, 5.413, 23.569], [1.035, 5.521, 18.375], [1.185, 3.674, 20.244], [4.043, 1.912, 23.569], [7.679, 0.22, 18.723], [3.857, 3.694, 20.041], [0.043, 8.918, 21.98], [5.292, 5.418, 21.985], [5.361, 8.993, 15.594], [0.089, 3.665, 23.935], [2.897, 3.664, 23.991], [6.425, 0.057, 20.338], [9.16, 7.146, 20.131], [10.308, 1.905, 19.834], [6.387, 3.708, 20.31], [6.707, 0.163, 22.469], [7.574, 4.356, 14.344], [6.387, 1.866, 18.493], [3.9, 7.18, 20.089], [2.898, 0.163, 23.991], [2.434, 7.206, 18.578], [0.042, 1.918, 21.978], [2.571, 8.914, 22.176], [9.151, 0.203, 20.138], [9.294, 5.414, 23.565], [6.706, 3.664, 22.469], [5.291, 1.919, 21.985], [2.376, 3.671, 18.508], [1.202, 0.169, 20.277], [2.897, 7.163, 23.99], [10.287, 8.936, 19.908], [2.57, 5.414, 22.178], [6.343, 5.463, 18.356], [1.988, 7.145, 16.488], [1.735, 3.953, 16.46], [10.323, 9.918, 16.298], [7.329, 7.461, 16.558], [8.876, 1.845, 18.185], [2.152, 0.076, 16.318], [3.907, 1.533, 13.296], [5.682, 0.172, 11.891], [1.969, 0.39, 11.645], [7.748, 0.085, 11.202], [8.065, 2.082, 15.323], [5.879, 5.265, 15.873], [2.14, 2.277, 15.027], [9.96, 7.055, 12.389], [4.668, 3.356, 15.047], [1.09, 1.876, 18.305], [1.688, 8.866, 13.065], [0.36, 5.716, 16.195], [3.201, 8.537, 15.017]]}, "structure_after_r2SCAN": {"cell_angstrom": [10.5, 10.5, 29.0], "elements": "O O Si Si O O O O O Si O O O Si Si Si O O Si O Si O O Si O Si O Si O O O O O O O Si Si O Si O Si Si Si O O O Si Si O Si O O O O Si O O Si O O O O O O Si O O O O O Si O Hf O O O O Hf Hf Hf O O O O O Hf O Hf O Hf O O O O Hf Hf O O Hf O O O Hf Hf Hf O O O O Hf O O Hf O O Hf Hf O O O O O O O O Hf O Hf O O O O Hf O O O Hf Hf O Hf O O Hf O O O O Nd O O O O Nd Nd O Nd Nd Nd O O O O Nd Nd", "tags": "01011100010100111110101100111011011000000010000101000001101110110101001122121222111121212111222212121112122211222112112212211112111212212221121211111111111111111111", "positions_angstrom": [[4.548, 9.423, 6.048], [9.815, 3.456, 9.13], [1.286, 8.733, 8.657], [0.26, 2.21, 9.549], [6.551, 1.875, 13.616], [3.843, 1.396, 10.63], [8.358, 1.677, 8.218], [8.595, 7.397, 7.512], [8.01, 4.345, 7.324], [4.114, 5.447, 9.844], [7.079, 8.586, 5.559], [10.138, 0.981, 10.416], [4.397, 6.359, 8.435], [4.321, 5.8, 6.939], [6.956, 4.953, 12.57], [0.119, 8.433, 12.985], [9.144, 9.063, 9.601], [8.229, 4.89, 11.596], [9.48, 5.874, 11.272], [0.946, 1.65, 8.2], [9.392, 7.606, 8.91], [2.76, 8.645, 7.97], [5.987, 1.513, 9.468], [5.236, 2.864, 13.581], [8.089, 6.135, 5.332], [7.242, 4.876, 5.979], [4.262, 6.855, 13.911], [4.515, 2.31, 9.481], [10.182, 8.302, 14.537], [6.336, 0.711, 5.076], [6.473, 6.524, 12.728], [2.585, 5.061, 10.246], [6.229, 2.314, 7.116], [7.931, 10.764, 15.935], [3.872, 5.985, 17.665], [0.662, 1.818, 6.59], [0.393, 9.435, 5.983], [3.767, 2.085, 8.05], [6.037, 2.273, 5.518], [2.039, 2.406, 6.014], [8.977, 3.139, 7.787], [6.831, 1.205, 8.116], [9.169, 10.167, 10.785], [0.237, 0.528, 5.684], [6.647, 10.227, 7.495], [4.456, 2.57, 5.377], [3.451, 2.866, 6.633], [4.959, 7.166, 12.475], [1.895, 8.942, 5.541], [1.664, 4.212, 11.295], [9.952, 2.892, 6.505], [6.951, 3.549, 5.007], [3.434, 4.455, 6.915], [9.718, 8.455, 5.389], [8.378, 7.651, 5.924], [4.775, 3.929, 9.649], [1.416, 2.708, 10.564], [3.227, 8.516, 6.396], [4.594, 6.399, 11.058], [0.23, 4.909, 11.164], [9.958, 9.674, 12.134], [3.613, 6.975, 6.068], [2.061, 3.884, 12.788], [5.685, 3.931, 12.338], [6.135, 9.835, 5.998], [8.858, 6.509, 9.932], [0.512, 7.299, 8.834], [4.805, 8.781, 12.276], [0.296, 9.447, 7.596], [5.799, 5.492, 6.373], [6.824, 9.513, 15.989], [1.522, 9.499, 10.025], [1.642, 0.71, 21.936], [5.476, 9.464, 21.456], [6.637, 7.802, 19.695], [0.273, 0.713, 23.408], [1.381, 7.771, 19.778], [9.479, 2.459, 23.036], [1.641, 7.71, 21.934], [9.479, 9.458, 23.038], [9.256, 6.143, 17.612], [1.219, 9.554, 17.836], [4.093, 0.696, 19.469], [9.398, 4.216, 19.478], [5.522, 7.713, 23.415], [7.94, 7.645, 18.093], [8.333, 0.709, 23.464], [5.182, 5.951, 19.326], [2.754, 2.46, 21.652], [10.454, 5.984, 19.39], [3.815, 9.388, 17.68], [7.773, 4.266, 16.26], [0.274, 7.712, 23.409], [8.333, 4.21, 23.463], [4.226, 9.458, 23.04], [6.89, 7.71, 21.941], [10.497, 1.71, 14.666], [0.226, 5.965, 21.451], [2.646, 0.708, 17.958], [8.002, 2.46, 21.652], [6.47, 9.647, 17.65], [9.087, 9.436, 17.816], [7.853, 4.093, 18.169], [1.641, 4.21, 21.935], [5.177, 9.456, 19.315], [8.333, 7.709, 23.465], [5.522, 0.712, 23.413], [8.002, 5.961, 21.652], [3.787, 2.492, 17.674], [5.137, 2.477, 19.319], [8.004, 9.459, 21.652], [5.522, 4.212, 23.415], [4.226, 5.959, 23.041], [1.325, 6.025, 17.947], [1.396, 4.163, 19.723], [4.226, 2.458, 23.042], [7.899, 0.736, 18.211], [4.073, 4.231, 19.5], [0.227, 9.464, 21.452], [5.476, 5.964, 21.457], [5.632, 9.699, 14.971], [0.273, 4.211, 23.407], [3.081, 4.21, 23.463], [6.621, 0.604, 19.805], [9.329, 7.687, 19.642], [10.543, 2.426, 19.298], [6.569, 4.225, 19.808], [6.891, 0.709, 21.941], [7.563, 4.598, 13.996], [6.603, 2.398, 17.945], [4.102, 7.704, 19.58], [3.081, 0.709, 23.463], [2.641, 7.718, 18.077], [0.226, 2.464, 21.45], [2.755, 9.46, 21.648], [9.35, 0.721, 19.629], [9.478, 5.96, 23.037], [6.89, 4.21, 21.941], [5.475, 2.465, 21.457], [2.588, 4.207, 17.985], [1.402, 0.726, 19.764], [3.08, 7.709, 23.462], [10.466, 9.455, 19.405], [2.754, 5.96, 21.65], [6.612, 5.945, 17.856], [2.102, 7.721, 16.056], [1.875, 4.45, 16.024], [10.546, 10.212, 15.833], [7.386, 7.97, 16.042], [9.102, 2.338, 17.682], [2.347, 0.439, 15.825], [4.032, 1.769, 13.27], [5.704, 0.358, 11.98], [1.922, 0.416, 11.565], [7.713, 0.114, 11.14], [8.32, 2.504, 14.979], [6.042, 5.663, 15.471], [2.256, 2.633, 14.786], [10.051, 7.052, 12.284], [4.838, 3.726, 14.877], [1.307, 2.365, 17.745], [1.682, 8.976, 13.034], [0.464, 6.209, 15.822], [3.472, 8.978, 14.738]]}, "notes_on_the_results": {"known_limit": "Where our DFT code holds a lanthanide's 4f shell in the core, it uses pslibrary's PAW files with an added f projector. That projector was set by agreement with VASP, so a repeat in VASP isn't wholly independent. "}, "run_times": ["melt and quench of 2 cells with the learned potential PET-MAD, 64 runs (164 atoms): 2,869 to 5,592 s each on 4 vCPUs (AMD EPYC, Intel Xeon).", "r²SCAN relaxation in our DFT code, 127 runs (164 atoms): 146 to 1,504 s each on 16 vCPUs (AMD EPYC, Intel Xeon).", "HSE06 single point in our DFT code, 4 runs (164 atoms): 504 to 680 s each on 16 vCPUs (AMD EPYC, Intel Xeon)."]}